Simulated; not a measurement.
{"formula": "Ba3Ca2Mg3", "space_group": "Immm", "property": "magnetic ground state among collinear orders", "method": {"name": "r²SCAN", "program": "dft", "known_error": "On metals with no moment on V to Ni or in an f shell in our tests, it told rightly whether a magnet has a net moment or is an antiferromagnet in 4 of 7, gave moments to 7 of 18 that have no magnetic order, and made weak magnets' moments several times too large. Its competing phases and elements may have used any of our builds. Put on one zero, their energies agreed within 0.13 meV per atom in nine of ten, but about one magnetic run in fifty ended in another state."}, "notes": ["The moments are spins alone, and a site's is that within a sphere whose radius is about 0.4 of its atom's shortest bond.", "A label such as Mg1 counts that element's sites, in the structure's order.", "The polarisation is averaged over about 0.1 eV."], "caution": "Some of these results are doubtful; see the notes after them.", "values": {"magnetic_order": "ferromagnetic", "kind_of_order_is_decided_in_this_method": false, "net_moment_μB_per_formula_unit": 0.08, "magnetisation_T": 0.003, "site_moments_μB": {"Mg1": 0.1, "Mg2": -0.05}, "spin_polarisation_at_fermi_level_percent": 23, "list_of_orders": [{"order": "weak moments", "energy_meV_per_magnetic_atom": 0}, {"order": "no moments", "energy_meV_per_magnetic_atom": 17.4}]}, "structure": {"cell": {"a": 4.232, "b": 6.334, "c": 25.418}, "sites": [["Ba", "2a", 0, 0, 0], ["Ba", "4j", 0.5, 0, 0.3783], ["Ca", "4i", 0, 0, 0.2324], ["Mg", "2c", 0.5, 0.5, 0], ["Mg", "4j", 0.5, 0, 0.1248]], "relaxed_in": "r²SCAN", "starting_structure": "a calculated one from the Alexandria database"}, "ground_state": {"method": "r²SCAN", "program": "dft", "energy_above_hull_meV_per_atom": 44}, "notes_on_the_results": {"notes": ["By their coarse meshes of k-points, the list's energies can be several meV off.", "The magnetic order is undecided, since no order with opposed spins was tried. The values are for parallel spins. DFT often gives a metal weak moments that the real one lacks, so this one's may not be real.", "This is the lowest state found from two collinear starts. The list's distances and energies, per magnetic atom, are from rougher runs with fewer k-points, on the structure relaxed from parallel spins. With the two compared states relaxed and with the full k-points, the best other state, which has no moments, lies 13.3 meV per magnetic atom higher. The atoms that count as magnetic here are 1/3 of the Mg."]}}